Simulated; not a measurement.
{"formula": "Cu3N", "space_group": "Pm-3m", "property": "the optical frequencies, with the atoms that move in each", "method": {"name": "lattice dynamics at Γ, starting from the crystal as relaxed in r²SCAN", "program": "our DFT code", "run_in": "r²SCAN", "as_run": ["Our DFT code calculated the vibrations at Γ by perturbation theory in r²SCAN, for the relaxed crystal."], "in_general": "The harmonic frequencies at the zone centre of the primitive cell are calculated in the ground state's own method and magnetic order, for a metal or an insulator. They leave out the longitudinal shift, anharmonicity and the rest of the zone, so they can't show that a crystal is stable. Against 15 or more crystals' measurements, r²SCAN's and HSE06's highest frequency was typically 2 or 3% off, more if soft. Our DFT code gives the force constants, or VASP the forces on displaced atoms, from which our own scripts take them. The scripts impose the crystal's symmetry and the acoustic sum rule, and find the modes."}, "notes": ["Our DFT code calculated the vibrations at Γ by perturbation theory in r²SCAN, for the relaxed crystal."], "values": {"lowest_optical_vibration_at_Γ_in_cm⁻¹": 93, "highest_vibration_at_Γ_without_the_longitudinal_shift_in_cm⁻¹": 668}, "structure": {"cell": {"a": 3.788}, "sites": [["Cu", "3c", 0, 0.5, 0.5], ["N", "1b", 0.5, 0.5, 0.5]], "relaxed_in": "r²SCAN", "starting_structure": "a measured one from the Crystallography Open Database"}, "notes_on_the_results": {"notes": ["Optical vibrations at Γ in cm⁻¹, each with the element that has the largest share of its kinetic energy: 93 (×3, 100% Cu), 158 (×3, 89% Cu), 668 (×3, 82% N). In a polar crystal these are the transverse frequencies.", "Each element's frequency in cm⁻¹, if one of its atoms moved in every primitive cell, all in step, with the other atoms held, as a root mean square over sites and directions: Cu 191 and N 608. That leaves out the forces between an atom and its own copies, the nearest 3.8 Å away, so an atom that moved alone could be far faster. The root mean square of all the frequencies at Γ, with the three acoustic ones as zero, is 346 cm⁻¹."]}, "run_times": {"this_calculation": ["Our DFT code, r²SCAN DFPT Γ-point phonons with their ground state (4 atoms, 500 k-points): 10 s on 4 vCPUs (AMD EPYC)."]}}